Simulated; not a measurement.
{"material": "amorphous SiO₂/largely crystalline HfO₂ with an oxide layer of 50% Ga and 50% Po", "family": "dipole layers between amorphous silica and largely crystalline hafnia", "design": {"dopant": "Ga", "codopant": "Po", "share": 50}, "added_cations_1e14_per_cm2": {"Ga": 3.63, "Po": 3.63}, "method": "Learned potentials made this structure. NEP89 quenched the two films, and PET-MAD relaxed them, and then, with every mass set to 25 u, melted the middle of the stack at 5000 K, held it at 3200 K for 4.5 ps, cooled it to 1400 K in 9 ps and then to 100 K, and relaxed it. r²SCAN at 500 eV (PAW, Γ point, dipole correction) then relaxed it for up to 12 steps, towards 0.12 eV/Å. Atoms tagged 0 stayed where the potentials put them, and those tagged 2 moved as one body. The undoped stacks' and crystalline oxides' values were calculated beforehand in the DFT code, with the same PAW files. A threshold shift is the vacuum step of a blank, which is the same stack with a layer of HfO₂, less this stack's.", "check_against_measurements": "This method missed its check: for six elements, differences between mean shifts were 0.32 V off, where 0.25 was allowed and predicting no change gives 0.44. That supports a large change's direction, and not its size. The other quantities are unchecked. No measured shift was compared for Ga. No measured shift was compared for Po.", "limits": "There is no silicon channel, gate metal or fixed charge, and the layer was put at the interface by hand. The potentials have no explicit long-range electrostatics. PET-MAD's energies favour large dipoles more than r²SCAN's do, so it probably exaggerates differences between layers. The slab's free faces can set its gap. The melt's height is fixed by an assumed volume for each oxide, which the added thickness mostly repeats.", "note": "This is one small glass. Its step scatters from glass to glass by 0.6 to 1.2 V, depending on the layer, so only the mean of many is a prediction. A state's shares are as the DFT code divides it among the atoms, and another division would give other shares.", "zero_of_the_shifts": "The blank only adds HfO₂ to HfO₂, which should shift nothing, yet its vacuum step lies 0.26 ± 0.05 V from that of the stack with no layer, for an unknown cause. So the zero of these shifts is unsure by about that much, and those from the blank were mostly more negative than the measured ones.", "threshold_shift_of_all_cells_V": {"mean": -0.516, "standard_error": 0.066, "cells": 127, "mean_from_the_stack_with_no_layer": -0.252}, "r2SCAN": {"vacuum_step_hafnia_less_silica_eV": -1.877, "slab_gap_eV": 3.38, "highest_filled_state_shares": {"O": 0.95, "Si": 0.02, "Hf": 0.02, "Po": 0.0, "Ga": 0.01}, "lowest_empty_state_shares": {"O": 0.46, "Si": 0.0, "Hf": 0.06, "Po": 0.46, "Ga": 0.02}, "threshold_shift_V": 0.587, "largest_force_left_eV_per_angstrom": 0.117, "dopants": {"Ga": {"effective_coordination_number": 3.98, "oxygen_bond_angstrom": 1.873, "share_of_its_oxygens_on_Si": 0.33, "share_of_its_oxygens_on_Hf": 0.33}, "Po": {"effective_coordination_number": 3.61, "oxygen_bond_angstrom": 2.1, "share_of_its_oxygens_on_Si": 0.15, "share_of_its_oxygens_on_Hf": 0.54}}, "Si_O_Si_bridges": 45, "oxygens_on_one_Si": 6, "O_O_bonds": 0}, "structure_from_the_learned_potentials": {"cell_angstrom": [10.5, 10.5, 29.0], "elements": "O O O Si O Si Si Si Si O O O Si O O Si O O Si O Si O O Si O Si O Si O Si O O O O O Si O O Si O Si O O O O O O Si O O O O O O O Si O Si Si Si Si O Si O O O O O Si O O O O Hf O Hf Hf O O O O O O O O O Hf Hf O O O Hf O Hf O O O O Hf O Hf O O O Hf O Hf Hf O O O O Hf Hf Hf O Hf Hf O Hf O O O Hf Hf Hf O O O Hf O Hf O O O O O O O O Hf O O O O Po O Po Ga Po Ga O O O Po O O O O O Ga Ga O O O O", "tags": "1010011110010111110000110000100011111101010100100001000111101011010101002212212212222111212111222221221121112122122111121111221212211121211112221111111111111111111111", "positions_angstrom": [[2.879, 4.975, 10.257], [8.64, 5.703, 7.589], [2.207, 9.773, 9.205], [5.654, 4.928, 6.779], [6.681, 10.021, 8.889], [5.903, 0.932, 9.199], [9.874, 2.543, 12.747], [3.865, 4.984, 11.556], [1.585, 4.763, 9.295], [6.353, 4.644, 8.226], [8.553, 8.902, 7.471], [0.39, 4.061, 10.104], [1.719, 0.686, 8.57], [9.04, 1.268, 12.153], [10.297, 6.219, 11.499], [9.472, 10.395, 11.383], [4.56, 0.469, 9.994], [0.578, 10.349, 11.492], [2.967, 1.622, 6.001], [2.766, 3.223, 5.69], [8.082, 9.222, 8.968], [2.188, 3.916, 8.059], [8.122, 7.895, 9.987], [1.468, 1.197, 11.352], [8.873, 7.211, 5.442], [7.969, 4.474, 8.436], [9.904, 9.843, 5.43], [2.728, 4.519, 6.644], [6.97, 2.817, 12.941], [0.227, 0.651, 5.971], [0.451, 7.987, 6.812], [4.494, 1.259, 5.508], [5.374, 1.049, 12.364], [9.041, 10.282, 9.815], [8.398, 4.724, 9.971], [2.833, 8.286, 9.443], [1.473, 1.663, 9.805], [6.362, 8.396, 11.658], [8.563, 2.838, 6.048], [2.892, 0.927, 11.969], [8.208, 5.837, 6.018], [6.546, 2.047, 10.247], [2.876, 1.287, 7.595], [8.851, 9.145, 12.198], [8.455, 3.114, 7.662], [5.592, 3.574, 5.914], [2.812, 5.229, 12.798], [9.53, 8.482, 6.258], [0.432, 0.506, 7.587], [6.58, 5.996, 5.971], [1.726, 0.815, 5.309], [2.12, 7.619, 10.729], [4.114, 5.325, 6.905], [0.811, 6.047, 8.598], [7.326, 1.817, 5.633], [7.904, 7.949, 11.655], [4.074, 9.115, 11.931], [4.242, 0.183, 11.589], [4.902, 7.914, 11.194], [1.43, 6.865, 7.346], [5.962, 2.476, 11.742], [1.761, 5.754, 6.195], [9.72, 4.817, 10.944], [9.305, 3.949, 12.245], [8.563, 4.352, 5.362], [4.776, 6.343, 11.56], [5.712, 1.647, 7.746], [4.46, 8.134, 9.654], [5.797, 2.002, 6.176], [0.415, 10.257, 14.794], [2.737, 7.598, 7.976], [9.898, 2.016, 5.667], [8.046, 3.174, 21.878], [9.52, 10.172, 23.262], [5.766, 0.7, 15.631], [9.521, 3.173, 23.262], [1.682, 8.422, 22.159], [6.712, 8.407, 19.98], [0.315, 4.921, 23.63], [2.795, 6.672, 21.875], [6.55, 6.678, 17.999], [5.516, 6.674, 21.681], [8.374, 1.424, 23.691], [3.123, 4.923, 23.689], [8.044, 6.676, 21.878], [3.675, 0.046, 18.673], [5.293, 3.379, 19.552], [2.644, 8.444, 18.442], [0.315, 8.423, 23.633], [9.339, 8.454, 19.494], [5.515, 10.173, 21.681], [5.349, 10.02, 19.591], [1.149, 10.128, 18.046], [0.0, 6.674, 19.493], [0.269, 3.172, 21.674], [5.563, 1.422, 23.638], [2.797, 3.173, 21.874], [8.375, 8.425, 23.691], [4.269, 3.172, 23.265], [3.674, 2.962, 18.429], [6.932, 1.424, 22.166], [3.122, 1.424, 23.688], [1.095, 3.221, 17.998], [6.175, 9.595, 17.756], [6.934, 4.924, 22.164], [7.429, 5.369, 15.773], [5.248, 6.699, 19.563], [10.365, 10.223, 19.583], [0.266, 10.172, 21.675], [6.7, 4.934, 20.005], [0.267, 6.673, 21.676], [8.376, 4.925, 23.69], [7.868, 8.327, 18.036], [6.93, 8.424, 22.168], [1.684, 4.921, 22.159], [1.414, 1.45, 20.009], [2.612, 4.976, 18.272], [2.345, 1.474, 18.186], [9.331, 4.945, 19.682], [4.266, 10.172, 23.265], [1.352, 8.417, 20.054], [8.7, 3.1, 17.974], [1.373, 4.958, 19.985], [7.883, 5.004, 18.205], [1.683, 1.423, 22.158], [9.52, 6.673, 23.262], [6.068, 3.977, 17.735], [5.564, 4.922, 23.635], [0.887, 2.4, 12.22], [4.267, 6.671, 23.265], [5.518, 3.172, 21.68], [5.285, 5.079, 16.047], [10.09, 2.694, 14.352], [2.043, 1.347, 16.116], [3.122, 8.423, 23.687], [3.153, 9.023, 16.468], [0.314, 1.424, 23.63], [6.128, 1.452, 19.875], [9.115, 6.615, 17.783], [9.349, 1.398, 19.846], [10.317, 3.129, 19.564], [2.794, 10.173, 21.875], [8.043, 10.174, 21.878], [5.562, 8.423, 23.64], [8.016, 1.787, 15.57], [5.057, 9.228, 15.498], [3.708, 10.06, 14.232], [7.382, 1.366, 17.469], [1.44, 6.734, 12.182], [10.372, 1.4, 15.867], [6.39, 2.126, 14.533], [4.812, 3.657, 11.575], [4.109, 8.387, 19.887], [1.39, 6.734, 18.056], [8.67, 6.703, 14.873], [4.083, 4.999, 19.812], [5.32, 3.513, 15.024], [7.947, 6.834, 12.885], [1.544, 7.124, 13.978], [3.862, 6.721, 18.05], [2.929, 6.077, 14.587], [2.204, 10.152, 15.227], [3.117, 4.982, 16.192], [8.788, 10.344, 17.718], [7.842, 8.244, 15.845], [4.68, 6.674, 14.91]]}, "structure_after_r2SCAN": {"cell_angstrom": [10.5, 10.5, 29.0], "elements": "O O O Si O Si Si Si Si O O O Si O O Si O O Si O Si O O Si O Si O Si O Si O O O O O Si O O Si O Si O O O O O O Si O O O O O O O Si O Si Si Si Si O Si O O O O O Si O O O O Hf O Hf Hf O O O O O O O O O Hf Hf O O O Hf O Hf O O O O Hf O Hf O O O Hf O Hf Hf O O O O Hf Hf Hf O Hf Hf O Hf O O O Hf Hf Hf O O O Hf O Hf O O O O O O O O Hf O O O O Po O Po Ga Po Ga O O O Po O O O O O Ga Ga O O O O", "tags": "1010011110010111110000110000100011111101010100100001000111101011010101002212212212222111212111222221221121112122122111121111221212211121211112221111111111111111111111", "positions_angstrom": [[2.919, 5.15, 10.129], [8.64, 5.703, 7.589], [2.226, 9.809, 9.213], [5.654, 4.928, 6.779], [6.681, 10.021, 8.889], [5.917, 0.94, 9.176], [9.69, 2.566, 12.702], [3.763, 5.145, 11.507], [1.596, 4.789, 9.276], [6.353, 4.644, 8.226], [8.553, 8.902, 7.471], [0.447, 4.128, 10.182], [1.719, 0.686, 8.57], [8.909, 1.276, 12.054], [10.107, 6.35, 11.341], [9.432, 10.375, 11.39], [4.585, 0.499, 9.994], [0.542, 10.373, 11.557], [2.967, 1.622, 6.001], [2.766, 3.223, 5.69], [8.082, 9.222, 8.968], [2.188, 3.916, 8.059], [8.062, 7.874, 9.944], [1.364, 1.258, 11.339], [8.873, 7.211, 5.442], [7.969, 4.474, 8.436], [9.904, 9.843, 5.43], [2.728, 4.519, 6.644], [6.873, 3.025, 12.82], [0.227, 0.651, 5.971], [0.451, 7.987, 6.812], [4.494, 1.259, 5.508], [5.282, 1.263, 12.361], [9.058, 10.249, 9.812], [8.376, 4.676, 9.963], [2.816, 8.318, 9.42], [1.328, 1.666, 9.777], [6.35, 8.518, 11.623], [8.563, 2.838, 6.048], [2.855, 1.113, 11.815], [8.208, 5.837, 6.018], [6.509, 2.12, 10.187], [2.876, 1.287, 7.595], [8.839, 9.089, 12.169], [8.455, 3.114, 7.662], [5.592, 3.574, 5.914], [2.564, 5.35, 12.632], [9.53, 8.482, 6.258], [0.432, 0.506, 7.587], [6.58, 5.996, 5.971], [1.726, 0.815, 5.309], [2.066, 7.723, 10.706], [4.114, 5.325, 6.905], [0.811, 6.047, 8.598], [7.326, 1.817, 5.633], [7.853, 7.934, 11.596], [4.102, 9.268, 12.014], [4.191, 0.319, 11.561], [4.874, 8.038, 11.238], [1.43, 6.865, 7.346], [5.905, 2.688, 11.603], [1.761, 5.754, 6.195], [9.688, 4.861, 10.908], [9.287, 4.035, 12.226], [8.563, 4.352, 5.362], [4.684, 6.487, 11.662], [5.712, 1.647, 7.746], [4.423, 8.217, 9.704], [5.797, 2.002, 6.176], [-0.331, 10.141, 14.574], [2.737, 7.598, 7.976], [9.898, 2.016, 5.667], [7.137, 3.206, 21.499], [8.611, 10.205, 22.883], [5.161, 0.774, 15.387], [8.612, 3.205, 22.883], [0.773, 8.455, 21.78], [5.838, 8.424, 19.6], [-0.594, 4.953, 23.251], [1.886, 6.705, 21.496], [5.708, 6.635, 17.614], [4.607, 6.707, 21.302], [7.465, 1.456, 23.312], [2.214, 4.955, 23.31], [7.135, 6.708, 21.5], [2.824, 0.066, 18.316], [4.47, 3.388, 19.188], [1.804, 8.468, 18.08], [-0.594, 8.456, 23.254], [8.464, 8.432, 19.171], [4.606, 10.205, 21.302], [4.488, 10.036, 19.217], [0.263, 10.162, 17.673], [-0.82, 6.691, 19.126], [-0.64, 3.204, 21.295], [4.654, 1.455, 23.259], [1.888, 3.205, 21.495], [7.466, 8.457, 23.312], [3.36, 3.204, 22.886], [2.856, 2.969, 18.098], [6.024, 1.456, 21.787], [2.213, 1.456, 23.309], [0.268, 3.238, 17.617], [5.275, 9.543, 17.368], [6.025, 4.956, 21.786], [6.857, 5.291, 15.542], [4.392, 6.729, 19.19], [9.464, 10.221, 19.206], [-0.643, 10.204, 21.296], [5.839, 4.953, 19.634], [-0.642, 6.706, 21.297], [7.467, 4.958, 23.311], [7.023, 8.314, 17.692], [6.022, 8.456, 21.789], [0.776, 4.953, 21.78], [0.523, 1.482, 19.637], [1.813, 5.003, 17.914], [1.528, 1.511, 17.854], [8.501, 4.971, 19.353], [3.357, 10.205, 22.886], [0.475, 8.439, 19.668], [7.911, 3.135, 17.623], [0.535, 4.992, 19.606], [7.098, 4.996, 17.874], [0.774, 1.456, 21.779], [8.611, 6.706, 22.883], [5.324, 3.872, 17.373], [4.655, 4.954, 23.256], [0.743, 2.378, 12.288], [3.358, 6.704, 22.886], [4.61, 3.204, 21.301], [4.721, 5.0, 15.695], [9.692, 2.678, 14.31], [1.306, 1.296, 15.825], [2.213, 8.455, 23.308], [2.435, 8.969, 16.144], [-0.594, 1.456, 23.251], [5.296, 1.463, 19.474], [8.315, 6.627, 17.426], [8.467, 1.415, 19.435], [9.472, 3.14, 19.182], [1.885, 10.205, 21.496], [7.134, 10.206, 21.499], [4.654, 8.455, 23.261], [7.437, 1.705, 15.278], [4.357, 9.283, 15.208], [3.029, 10.233, 14.04], [6.596, 1.368, 17.097], [1.213, 6.874, 12.034], [9.668, 1.252, 15.693], [5.898, 2.124, 14.164], [4.719, 3.816, 11.45], [3.249, 8.428, 19.537], [0.542, 6.744, 17.653], [8.159, 6.666, 14.809], [3.256, 5.014, 19.422], [4.769, 3.512, 14.559], [7.778, 6.768, 12.766], [1.162, 7.265, 13.819], [2.984, 6.777, 17.742], [2.446, 6.133, 14.421], [1.472, 10.09, 14.922], [2.543, 4.946, 15.903], [7.893, 10.273, 17.436], [7.147, 8.213, 15.53], [4.181, 6.733, 14.744]]}, "run_times": ["melt and quench of 2 cells with the learned potential PET-MAD, 64 runs (166 atoms): 2,006 to 6,921 s each on 4 vCPUs (AMD EPYC, Intel Xeon).", "r²SCAN relaxation, 128 runs (166 atoms): 451 to 1,874 s each on 16 vCPUs (AMD EPYC, Intel Xeon).", "HSE06 single point, 4 runs (166 atoms): 658 to 1,834 s each on 16 vCPUs (AMD EPYC, Intel Xeon)."]}